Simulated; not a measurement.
{"formula": "NaMgCoH6", "space_group": "F-43m", "property": "elastic stiffness", "method": {"name": "r²SCAN, from the stresses under strains of about 1% with the atoms relaxed, at 0 K", "program": "dft", "known_error": "In our tests of r²SCAN on semiconductors and insulators without moments, the bulk modulus was typically 6% from the measured one (167 crystals), and the shear modulus 4%, mostly too high (57)."}, "notes": ["The constants are the independent ones, in Voigt's notation.", "The first three moduli are a polycrystal's, as Hill's means of Reuss's and Voigt's bounds, and they give the sound speeds and the Debye temperature. The hydrostatic bulk modulus is a single crystal's, in the limit of zero pressure. The minimum conductivity is Cahill's estimate of what vibrations alone would carry in the same solid fully disordered, at high temperature, and isn't the crystal's.", "An elastically stable crystal can still have unstable vibrations.", "The remaining notes are on the crystal's structure and ground state.", "The gap in r²SCAN is typically 20 to 30% too narrow, by our tests."], "structure": {"cell": {"a": 6.561}, "sites": [["Na", "4a", 0, 0, 0], ["Mg", "4b", 0.5, 0.5, 0.5], ["Co", "4c", 0.25, 0.25, 0.25], ["H", "24g", 0.0189, 0.25, 0.25]], "relaxed_in": "r²SCAN", "starting_structure": "a calculated one, made by putting other elements into a structure from the Materials Project or the Crystallography Open Database and relaxing it with the learned potential PET-OMat"}, "values": {"bulk_modulus_GPa": 57.9, "shear_modulus_GPa": 40.3, "young_modulus_GPa": 98.0, "poisson_ratio": 0.22, "elastically_stable": true, "elastic_constants_GPa": {"C11": 116, "C12": 28.7, "C44": 38.0}, "density_g_per_cm3": 2.64, "hydrostatic_bulk_modulus_GPa": 57.9, "bulk_modulus_bounds_GPa": [57.9, 57.9], "shear_modulus_bounds_GPa": [40.2, 40.3], "universal_anisotropy_index": 0.02, "bulk_over_shear_modulus": 1.44, "young_moduli_along_x_y_z_GPa": [105, 105, 105], "linear_compressibilities_along_x_y_z_per_TPa": [5.76, 5.76, 5.76], "longitudinal_sound_speed_km_per_s": 6.5, "transverse_sound_speed_km_per_s": 3.9, "mean_sound_speed_km_per_s": 4.32, "debye_temperature_K": 647, "minimum_lattice_thermal_conductivity_W_per_m_K": 2.0}, "ground_state": {"method": "r²SCAN", "program": "dft", "energy_above_hull_meV_per_atom": 0, "magnetic_order": "none"}, "run_times": {"this_property": ["r²SCAN relaxation in a fixed cell for the elastic constants, 3 runs (9 atoms, 7×7×7 k-mesh): from 7 s (1 step) to 25 s (5 steps) on 4 vCPUs (Intel Xeon), summing to 56 s."]}}